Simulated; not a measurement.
{"formula": "MoGa5", "space_group": "P6_322", "property": "optical response and colour of a metal", "method": {"name": "r²SCAN", "program": "dft", "known_error": "In our tests on 21 metals, its reflectance near 633 nm missed the measured one by 4 percentage points in the median, but by 19 to 28 in copper, TiN and AuAl₂, and in an earlier test by 38 in VN."}, "notes": ["The spectrum is that of independent particles, without local fields or spin–orbit coupling. The free electrons' damping isn't calculated, but taken as 0.1 eV. The transitions between bands are smeared by 0.1 eV, and their lifetimes, which would smooth peaks and dips, are left out.", "A reflectance is a flat surface's at normal incidence, and the colour is that of its mirror reflection in daylight. They and ε are means over polarisations. The film is free-standing and has that mean ε, and the sunlight is AM1.5G. The sphere is far smaller than the wavelength, and a value for a range is a mean over photon energy. The dip is the lowest clear local minimum from 390 to 750 nm, and its place is only rough.", "The lowest plasmon is taken as the first energy at which ε₁ rises through zero with an ε₂ under 2, or under 5 if that zero is sharp. The strongest peak of energy loss can lie far higher. Over 8 eV ε₁ often grazes zero, so the plasmon can be many eV wide, and another zero could have counted. Its energy hasn't been tested against measurement."], "caution": "The crystal's structure or ground state is in some doubt; see the notes after the results.", "structure": {"cell": {"a": 4.954, "c": 8.794}, "sites": [["Mo", "2c", "1/3", "2/3", 0.25], ["Ga", "2b", 0, 0, 0.25], ["Ga", "2d", "1/3", "2/3", 0.75], ["Ga", "6g", 0.6547, 0, 0]], "relaxed_in": "r²SCAN", "starting_structure": "a calculated one from the Alexandria database"}, "values": {"unscreened_plasma_energy_of_free_electrons_eV": 3.86, "least_unscreened_plasma_energy_over_polarisations_eV": 2.84, "polarisation_of_plasmon_and_onset": "across c", "lowest_plasmon_eV": 15.32, "interband_onset_eV": null, "reflectance_percent": {"450 nm": 60, "550 nm": 57, "633 nm": 57, "650 nm": 57}, "permittivity_at_633_nm": {"ε1": 15, "ε2": 33}, "dip_in_reflectance": {"wavelength_nm": 740, "reflectance_percent": 55}, "interband_ε2": {"0.5 eV": 11, "0.75 eV": 26, "1 eV": 34, "1.25 eV": 45, "1.5 eV": 35, "2 eV": 32, "3 eV": 32, "5 eV": 13}, "colour_CIELAB": {"L*": 80, "a*": 0, "b*": -2, "C*": 2}, "sunlight_absorbed_by_an_opaque_piece_percent": 41, "daylight_through_a_10_nm_film_percent": 12, "width_of_hyperbolic_range_eV": 0.01, "absorption_of_a_small_sphere_in_water_um2_per_um3": {"400 to 700 nm": 6.6, "700 to 1350 nm": 2.9}, "mean_interband_ε2_from_800_to_2500_nm": 32}, "ground_state": {"method": "r²SCAN", "program": "dft", "energy_above_hull_meV_per_atom": 112, "magnetic_order": "none"}, "notes_on_the_results": {"notes": ["The free electrons' plasma energy is 3.86 eV (4.3 across c and 2.8 along c). The plasmon is given for light polarised across c, where the crystal conducts best. That polarisation's ε₁ first rises through zero at 0.58 eV, but with an ε₂ of 27 that is too damped to count as a plasmon. The lowest zero that is sharp, or has little loss, is the plasmon at 15.32 eV.", "Up to 8 eV, the mean ε₂ of the transitions between bands has local peaks of 46 at 1.3 eV and 38 at 2.4 eV. For light polarised across c, the ε₂ of the transitions between bands is already over 1 at 0.3 eV, the lowest energy that is looked at, so no onset is given. A clear window, in which it stays under 1 just above the plasmon, is looked for only where the plasmon lies under 5 eV.", "At 633 nm, depending on the polarisation, it reflects 56% across c and 59% along c, a contrast of 2 points by the unrounded values.", "The absorption of a small sphere of it in water has no strong, clear peak between 0.5 and 5 eV, but rises to 23 μm² per μm³ by 5 eV. The sphere's plasmon needs ε₁ near −3.5 and a small ε₂.", "From 3.27 eV to 3.66 eV, ε₁ is negative for one polarisation and positive for another, and that is the widest of several such stretches. But to count as hyperbolic it has to be larger in size than ε₂ in both, and no such range is 0.05 eV wide. Within that stretch it comes nearest at 3.42 eV, where ε is 3.6 + 32i across c and −3.8 + 35i along c.", "The remaining notes are on the crystal's structure and ground state.", "Another structure of this formula, one built by analogy with a form of MoAl₅, in space group R-3c, lies 5 meV per atom below the crystal."]}, "run_times": {"this_property": ["r²SCAN single point with independent-particle optics (12 atoms, 405 k-points, 147 bands, k·p interpolation between the k-points): 6.7 min on 4 vCPUs (Intel Xeon)."]}}